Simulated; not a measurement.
{"formula": "Ca3EuPt2Si6", "space_group": "P6/mmm", "property": "Bader charges", "method": {"name": "r²SCAN, with Bader's analysis of the density", "program": "our DFT code", "known_error": "In our tests on over 100 crystals, our DFT code's and VASP's mean charges of an element differed by 0.01 e in the median, and by about 0.3 e at most, in perchlorates, where our DFT code's match a calculation with all the electrons."}, "notes": ["A Bader charge is not an oxidation state: in a salt it's usually smaller, and in an alloy it also counts how the atoms share the space.", "Our own script averages the atoms' charges, and gives any maximum of the density on a bond between two like atoms of a non-metal or metalloid to those atoms.", "Electrons between the atoms, as in an electride, count as an atom's unless the density has a maximum there.", "The values leave out spin–orbit coupling.", "The remaining notes are on the crystal's structure and ground state.", "r²SCAN puts Eu's filled 4f levels too high, which narrows the gap of a compound of divalent Eu or closes it, and its volume can be 5% too small. It also binds trivalent Eu too weakly, by about 0.6 eV for each Eu atom beyond its usual error, in our test against measurement.", "r²SCAN can choose the wrong magnetic order in a metal."], "structure": {"cell": {"a": 8.194, "c": 4.268}, "sites": [["Ca", "3f", 0.5, 0, 0], ["Eu", "1a", 0, 0, 0], ["Pt", "2d", "1/3", "2/3", 0.5], ["Si", "6m", 0.1665, 0.333, 0.5]], "relaxed_in": "r²SCAN", "starting_structure": "a calculated one, made by putting other elements into a structure from the Materials Project or the Crystallography Open Database and relaxing it with the learned potential PET-OMat"}, "values": {"mean_charges_e": {"Ca": 1.44, "Eu": 1.32, "Pt": -1.8, "Si": -0.34}, "mean_basin_volumes_Å3": {"Ca": 13.5, "Eu": 19.3, "Pt": 30.2, "Si": 21.3}}, "ground_state": {"method": "r²SCAN", "program": "our DFT code", "energy_above_hull_meV_per_atom": 0, "magnetic_order": "antiferromagnetic"}, "run_times": {"this_property": ["Our DFT code, r²SCAN single point with Bader charges (24 atoms, 6×6×6 k-mesh, spin-polarised): 43 s on 16 vCPUs (Intel Xeon)."]}}